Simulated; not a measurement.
{"series": "Responses to fields and strains: AlN with 3 X on cation sites and 1 cation vacancy, in a cell of 48 formula units, as a film at -2% strain", "what_changes": "the element X", "about": "These values are gathered from the members' own records, and the series may have further members that aren't given here. A pair of members is compared in the methods that have both. The methods disagree on it if two put it in opposite orders, each by more than any stated margin, and it's otherwise too close to tell if one is within that margin. Signs are counted likewise. A percentage is null where the mean size is within the margin. Agreement between methods doesn't show that they're right.", "quantities": [{"quantity": "the wurtzite phase's static permittivity along c", "methods_and_checks": ["DFT, for one domain at 0 K, from structures that the learned potential PET-MAD proposed. Each functional has its own relaxations. Against measurements, the static permittivity of stress-free cells in r²SCAN+rVV10 had errors of −35 to +15% (9 values) in AlN and its alloys."], "members": [{"member": "Hf", "r²SCAN+rVV10": 9.62, "r²SCAN": 9.64, "PBEsol": 10.29, "LDA": 10.04}, {"member": "Zr", "r²SCAN+rVV10": 11.54, "r²SCAN": 11.47, "PBEsol": 12.46, "LDA": 12.28}, {"member": "Si", "r²SCAN+rVV10": 8.97, "r²SCAN": 9.0, "PBEsol": 9.6, "LDA": 9.36}], "agreement": {"margin": 0.05, "all methods": {"on_each_member's_sign": {"agree": 3, "disagree": 0}, "on_each_pair's_order": {"agree": 3, "disagree": 0}}, "r²SCAN against r²SCAN+rVV10": {"on_each_member's_sign": {"agree": 3, "disagree": 0}, "on_each_pair's_order": {"agree": 3, "disagree": 0}, "mean_difference": -0.00667, "mean_absolute_difference_as_percent_of_the_mean_size": 0.4, "mean_absolute_difference_in_changes_between_members_as_percent_of_their_mean_size": 3.9}, "PBEsol against r²SCAN+rVV10": {"on_each_member's_sign": {"agree": 3, "disagree": 0}, "on_each_pair's_order": {"agree": 3, "disagree": 0}, "mean_difference": 0.74, "mean_absolute_difference_as_percent_of_the_mean_size": 7.4, "mean_absolute_difference_in_changes_between_members_as_percent_of_their_mean_size": 11.3}, "LDA against r²SCAN+rVV10": {"on_each_member's_sign": {"agree": 3, "disagree": 0}, "on_each_pair's_order": {"agree": 3, "disagree": 0}, "mean_difference": 0.517, "mean_absolute_difference_as_percent_of_the_mean_size": 5.1, "mean_absolute_difference_in_changes_between_members_as_percent_of_their_mean_size": 13.6}}}, {"quantity": "the wurtzite phase's e33, in C/m²", "methods_and_checks": ["DFT, for one domain at 0 K, from structures that the learned potential PET-MAD proposed. Each functional has its own relaxations. Against measurements, the constants e of stress-free cells in r²SCAN+rVV10 had errors of −13 to +24% (14 values) in AlN and its alloys."], "members": [{"member": "Hf", "r²SCAN+rVV10": 1.28, "r²SCAN": 1.23, "PBEsol": 1.35, "LDA": 1.41}, {"member": "Zr", "r²SCAN+rVV10": 2.02, "r²SCAN": 1.99, "PBEsol": 2.17, "LDA": 2.18}, {"member": "Si", "r²SCAN+rVV10": 1.18, "r²SCAN": 1.14, "PBEsol": 1.25, "LDA": 1.31}], "agreement": {"margin": 0.015, "all methods": {"on_each_member's_sign": {"agree": 3, "disagree": 0}, "on_each_pair's_order": {"agree": 3, "disagree": 0}}, "r²SCAN against r²SCAN+rVV10": {"on_each_member's_sign": {"agree": 3, "disagree": 0}, "on_each_pair's_order": {"agree": 3, "disagree": 0}, "mean_difference": -0.04, "mean_absolute_difference_as_percent_of_the_mean_size": 2.7, "mean_absolute_difference_in_changes_between_members_as_percent_of_their_mean_size": 2.4}, "PBEsol against r²SCAN+rVV10": {"on_each_member's_sign": {"agree": 3, "disagree": 0}, "on_each_pair's_order": {"agree": 3, "disagree": 0}, "mean_difference": 0.0967, "mean_absolute_difference_as_percent_of_the_mean_size": 6.5, "mean_absolute_difference_in_changes_between_members_as_percent_of_their_mean_size": 9.5}, "LDA against r²SCAN+rVV10": {"on_each_member's_sign": {"agree": 3, "disagree": 0}, "on_each_pair's_order": {"agree": 3, "disagree": 0}, "mean_difference": 0.14, "mean_absolute_difference_as_percent_of_the_mean_size": 9.4, "mean_absolute_difference_in_changes_between_members_as_percent_of_their_mean_size": 3.6}}}, {"quantity": "the wurtzite phase's d33 with its plane clamped, in pm/V", "methods_and_checks": ["DFT, for one domain at 0 K, from structures that the learned potential PET-MAD proposed. Each functional has its own relaxations. Against measurements, the constants d of stress-free cells in r²SCAN+rVV10 had errors of −22 to +28% (9 values) in AlN and its alloys."], "members": [{"member": "Hf", "r²SCAN+rVV10": 3.33, "r²SCAN": 3.2, "PBEsol": 3.8, "LDA": 3.81}, {"member": "Zr", "r²SCAN+rVV10": 5.71, "r²SCAN": 5.68, "PBEsol": 6.74, "LDA": 6.37}, {"member": "Si", "r²SCAN+rVV10": 2.74, "r²SCAN": 2.64, "PBEsol": 3.13, "LDA": 3.13}], "agreement": {"margin": 0.05, "all methods": {"on_each_member's_sign": {"agree": 3, "disagree": 0}, "on_each_pair's_order": {"agree": 3, "disagree": 0}}, "r²SCAN against r²SCAN+rVV10": {"on_each_member's_sign": {"agree": 3, "disagree": 0}, "on_each_pair's_order": {"agree": 3, "disagree": 0}, "mean_difference": -0.0867, "mean_absolute_difference_as_percent_of_the_mean_size": 2.2, "mean_absolute_difference_in_changes_between_members_as_percent_of_their_mean_size": 3.4}, "PBEsol against r²SCAN+rVV10": {"on_each_member's_sign": {"agree": 3, "disagree": 0}, "on_each_pair's_order": {"agree": 3, "disagree": 0}, "mean_difference": 0.63, "mean_absolute_difference_as_percent_of_the_mean_size": 16.0, "mean_absolute_difference_in_changes_between_members_as_percent_of_their_mean_size": 21.5}, "LDA against r²SCAN+rVV10": {"on_each_member's_sign": {"agree": 3, "disagree": 0}, "on_each_pair's_order": {"agree": 3, "disagree": 0}, "mean_difference": 0.51, "mean_absolute_difference_as_percent_of_the_mean_size": 13.0, "mean_absolute_difference_in_changes_between_members_as_percent_of_their_mean_size": 9.1}}}, {"quantity": "the wurtzite phase's thickness coupling kt², in %", "methods_and_checks": ["DFT, for one domain at 0 K, from structures that the learned potential PET-MAD proposed. Each functional has its own relaxations. Against measurements, the coupling of stress-free cells in r²SCAN+rVV10 had errors of −4 to +94% (7 values) in AlN and its alloys."], "members": [{"member": "Hf", "r²SCAN+rVV10": 4.8, "r²SCAN": 4.4, "PBEsol": 5.3, "LDA": 5.7}, {"member": "Zr", "r²SCAN+rVV10": 10.1, "r²SCAN": 10.0, "PBEsol": 11.7, "LDA": 11.3}, {"member": "Si", "r²SCAN+rVV10": 3.9, "r²SCAN": 3.6, "PBEsol": 4.4, "LDA": 4.7}], "agreement": {"margin": 0.15, "all methods": {"on_each_member's_sign": {"agree": 3, "disagree": 0}, "on_each_pair's_order": {"agree": 3, "disagree": 0}}, "r²SCAN against r²SCAN+rVV10": {"on_each_member's_sign": {"agree": 3, "disagree": 0}, "on_each_pair's_order": {"agree": 3, "disagree": 0}, "mean_difference": -0.267, "mean_absolute_difference_as_percent_of_the_mean_size": 4.3, "mean_absolute_difference_in_changes_between_members_as_percent_of_their_mean_size": 4.8}, "PBEsol against r²SCAN+rVV10": {"on_each_member's_sign": {"agree": 3, "disagree": 0}, "on_each_pair's_order": {"agree": 3, "disagree": 0}, "mean_difference": 0.867, "mean_absolute_difference_as_percent_of_the_mean_size": 13.8, "mean_absolute_difference_in_changes_between_members_as_percent_of_their_mean_size": 17.7}, "LDA against r²SCAN+rVV10": {"on_each_member's_sign": {"agree": 3, "disagree": 0}, "on_each_pair's_order": {"agree": 3, "disagree": 0}, "mean_difference": 0.967, "mean_absolute_difference_as_percent_of_the_mean_size": 15.4, "mean_absolute_difference_in_changes_between_members_as_percent_of_their_mean_size": 6.5}}}, {"quantity": "the wurtzite phase's C33, in GPa", "methods_and_checks": ["DFT, for one domain at 0 K, from structures that the learned potential PET-MAD proposed. Each functional has its own relaxations. Against measurements, the stiffness of stress-free cells in r²SCAN+rVV10 had errors of −16 to +14% (19 values) in AlN and its alloys."], "members": [{"member": "Hf", "r²SCAN+rVV10": 385.0, "r²SCAN": 385.0, "PBEsol": 355.0, "LDA": 371.0}, {"member": "Zr", "r²SCAN+rVV10": 354.0, "r²SCAN": 350.0, "PBEsol": 321.0, "LDA": 342.0}, {"member": "Si", "r²SCAN+rVV10": 431.0, "r²SCAN": 430.0, "PBEsol": 399.0, "LDA": 417.0}], "agreement": {"margin": 1.5, "all methods": {"on_each_member's_sign": {"agree": 3, "disagree": 0}, "on_each_pair's_order": {"agree": 3, "disagree": 0}}, "r²SCAN against r²SCAN+rVV10": {"on_each_member's_sign": {"agree": 3, "disagree": 0}, "on_each_pair's_order": {"agree": 3, "disagree": 0}, "mean_difference": -1.67, "mean_absolute_difference_as_percent_of_the_mean_size": 0.4, "mean_absolute_difference_in_changes_between_members_as_percent_of_their_mean_size": 5.2}, "PBEsol against r²SCAN+rVV10": {"on_each_member's_sign": {"agree": 3, "disagree": 0}, "on_each_pair's_order": {"agree": 3, "disagree": 0}, "mean_difference": -31.7, "mean_absolute_difference_as_percent_of_the_mean_size": 8.1, "mean_absolute_difference_in_changes_between_members_as_percent_of_their_mean_size": 3.9}, "LDA against r²SCAN+rVV10": {"on_each_member's_sign": {"agree": 3, "disagree": 0}, "on_each_pair's_order": {"agree": 3, "disagree": 0}, "mean_difference": -13.3, "mean_absolute_difference_as_percent_of_the_mean_size": 3.4, "mean_absolute_difference_in_changes_between_members_as_percent_of_their_mean_size": 2.6}}}]}